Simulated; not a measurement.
{"formula": "SrMoO3", "space_group": "C2/m", "property": "a calculation that gave no result", "of": {"calculation": "a core-hole calculation", "settings": {"element": "Mo", "functional": "r2scan+u"}}, "method": {"name": "a core-hole calculation in r²SCAN+U, for the crystal as relaxed in r²SCAN+U (U = 2.7 eV on Mo)", "program": "dft"}, "notes": ["The remaining notes are on the crystal's structure and ground state.", "The gap in r²SCAN+U may be too narrow, but a U on Mo or W can also open a gap in a crystal that is really a metal.", "r²SCAN+U can choose the wrong magnetic order, or give one to a crystal that really has none.", "With a U, an order of the d orbitals can distort a crystal far more than it really does."], "caution": "The crystal's structure or ground state is in some doubt; see the notes after the results.", "structure": {"cell": {"a": 7.874, "b": 8.086, "c": 5.596, "beta": 133.94}, "sites": [["Sr", "4i", 0.2489, 0, 0.4986], ["Mo", "4e", 0.25, 0.25, 0], ["O", "4g", 0, 0.2223, 0], ["O", "4h", 0, 0.2142, 0.5], ["O", "4i", 0.3062, 0, 0.0582]], "relaxed_in": "r²SCAN+U (U = 2.7 eV on Mo)", "starting_structure": "a calculated one from the Materials Project"}, "ground_state": {"method": "r²SCAN+U", "program": "dft", "energy_above_hull_meV_per_atom": 9, "magnetic_order": "antiferromagnetic"}, "notes_on_the_results": {"notes": ["The electrons did not reach self-consistency.", "The remaining notes are on the crystal's structure and ground state.", "The crystal's relaxation began in space group Imma with 10 atoms in the primitive cell, and didn't keep that symmetry.", "The crystal lies 9 meV per atom above another structure of this formula, one from the Materials Project in space group P-1.", "Against the structure on which the magnetic orders were first compared, the lowest one's relaxation strains the crystal by up to 1.3% and shifts atoms by up to 0.09 Å."]}, "run_times": {"this_calculation": ["r²SCAN+U single point (20 atoms, 32 k-points, spin-polarised): 12 s on 4 vCPUs (AMD EPYC).", "PBEsol+U DFPT permittivity and Born charges with their ground state (20 atoms, 147 k-points, 600-point k-mesh for the field's response in a reduced basis, spin-polarised): 4.2 min on 32 vCPUs (AMD EPYC).", "pydefect, image-charge correction: 1 s on 4 vCPUs (Intel Xeon).", "r²SCAN+U ΔSCF core-level binding energy from a ground state and a core-hole run, with its SCF unconverged (80 atoms, 2×2×2 k-mesh, spin-polarised): 6.4 min on 16 vCPUs (AMD EPYC).", "Together these used 4.0 vCPU-hours."]}}